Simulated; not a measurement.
{"formula": "WSi2", "space_group": "I4/mmm", "property": "dilute substitutional solute", "of": {"solute": "Cr"}, "method": {"name": "r²SCAN supercell, relaxed in a fixed cell and corrected for its strain", "program": "dft", "known_error": "In pure non-magnetic metals, plain r²SCAN missed 22 measured heats of solution by 0.13 eV on average and up to 0.5, 32 changes of volume by 0.6 Å³ and up to 3.8, with transition metals' the worst, and 18 bindings with a vacancy by 0.07 eV and up to 0.2, and all three heats at saturation were 0.3 to 0.7 eV too high; no compound was checked."}, "notes": ["One atom of Cr took the place of one of W or Si in a supercell of 60 atoms that repeats every 10.2 Å, and the atoms were relaxed in the fixed cell. Each of two unlike sites was calculated.", "No site between the atoms was calculated. Each relaxation kept its starting symmetry, so a lower form with less would have been missed. Zero-point motion and the entropy of vibrations are left out.", "The values leave out spin–orbit coupling."], "caution": "The crystal's structure or ground state is in some doubt; see the notes after the results.", "values": {"replaces": "W", "heat_of_solution_from_its_element_eV": -0.53, "chemical_potential_of_the_replaced_atom_for_that_heat_from_its_element_eV": -0.94, "heat_of_solution_at_saturation_eV": 0.27, "change_of_volume_Å3_per_solute_atom": -4.3}, "structure": {"cell": {"a": 3.212, "c": 7.803}, "sites": [["W", "2a", 0, 0, 0], ["Si", "4e", 0, 0, 0.3349]], "relaxed_in": "r²SCAN", "starting_structure": "a measured one from the Crystallography Open Database"}, "ground_state": {"method": "r²SCAN", "program": "dft", "energy_above_hull_meV_per_atom": 0, "magnetic_order": "none"}, "notes_on_the_results": {"notes": ["Its heat of solution on W is −0.53 eV, counted from antiferromagnetic bcc Cr (space group Im-3m), so dissolving it gives off heat. That is for the growth of the host that favours the solute most, with a chemical potential, counted from the element at 0 K, of −0.94 eV for W, in equilibrium with elemental Si. It would be 1.60 eV on Si, in the growth that favours each. So those differences aren't site preferences. In a growth in which the host is poorest in W, the Cr prefers the site of W to that of Si by 2.58 eV. In a growth in which the host is poorest in Si, the Cr prefers the site of W to that of Si by 1.21 eV. At saturation the heat on W is 0.27 eV, with chemical potentials, counted from the elements at 0 K, of −0.15 eV for Cr and −0.28 eV for W, in equilibrium with solid CrSi₂ from the Materials Project. The higher that is, the less dissolves. r²SCAN puts the magnetic metal Cr too low in energy beside many of its compounds, so a heat that is counted from it may be some tenths of an eV too high, above all where the solute loses its moment.", "Relaxing moves the nearest atoms: 10 Si by 0.04 Å inwards on average. By the cell's stress and the host's bulk modulus, each atom of Cr would shrink the crystal by 4.3 Å³, or 32% of a mean atom's volume. For the fixed cell's strain, 0.01 eV has been taken off its energy there. The Cr has next to no moment.", "The remaining notes are on the crystal's structure and ground state.", "Learned potentials relaxed some other structures of this formula and put them higher, and DFT didn't calculate them, so one may still be lower."]}, "run_times": {"this_property": ["Choice of a supercell: 3 s on 16 vCPUs (AMD EPYC).", "r²SCAN single point (3 atoms, 4,000 k-points): 46 s on 4 vCPUs (Intel Xeon 6975P-C).", "r²SCAN single point, 6 runs: from 13 s (3 atoms, 4,000 k-points) to 4.2 min (60 atoms, 200 k-points, spin-polarised) on 16 vCPUs (AMD EPYC), summing to 6.6 min.", "r²SCAN relaxation in a fixed cell, 7 runs (60 atoms, 3×3×3 k-mesh): from 21 s (4 steps) to 78 s (spin-polarised, 6 steps) on 16 vCPUs (AMD EPYC), summing to 4.4 min.", "Together these used 3.0 vCPU-hours.", "Its runs, timed or not, include those on the perfect crystal, but not any shared ones behind its elements' energies and its competing phases."]}}